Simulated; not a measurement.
{"formula": "Sc2ZrNi3Al3", "space_group": "Amm2", "property": "optical response and colour of a metal", "method": {"name": "r²SCAN", "program": "dft", "known_error": "In our tests on 21 metals, its reflectance near 633 nm missed the measured one by 4 percentage points in the median, but by 19 to 28 in copper, TiN and AuAl₂, and in an earlier test by 38 in VN."}, "notes": ["The spectrum is that of independent particles, without local fields or spin–orbit coupling. The free electrons' damping isn't calculated, but taken as 0.1 eV. The transitions between bands are smeared by 0.1 eV, and their lifetimes, which would smooth peaks and dips, are left out.", "A reflectance is a flat surface's at normal incidence, and the colour is that of its mirror reflection in daylight. They and ε are means over polarisations. The film is free-standing and has that mean ε, and the sunlight is AM1.5G. The sphere is far smaller than the wavelength, and a value for a range is a mean over photon energy.", "The lowest plasmon is taken as the first energy at which ε₁ rises through zero with an ε₂ under 2, or under 5 if that zero is sharp. The strongest peak of energy loss can lie far higher. Over 8 eV ε₁ often grazes zero, so the plasmon can be many eV wide, and another zero could have counted. Its energy hasn't been tested against measurement."], "structure": {"cell": {"a": 3.447, "b": 11.936, "c": 6.888}, "sites": [["Sc", "4d", 0, 0.2059, 0], ["Zr", "2a", 0, 0, 0.3796], ["Ni", "2a", 0, 0, 0.7913], ["Ni", "4e", 0.5, 0.1648, 0.2962], ["Al", "2b", 0.5, 0, 0.0402], ["Al", "4e", 0.5, 0.1254, 0.6699]], "relaxed_in": "r²SCAN", "starting_structure": "a calculated one from the Open Quantum Materials Database"}, "values": {"unscreened_plasma_energy_of_free_electrons_eV": 3.8, "least_unscreened_plasma_energy_over_polarisations_eV": 2.83, "polarisation_of_plasmon_and_onset": "along a", "lowest_plasmon_eV": 15.68, "interband_onset_eV": null, "reflectance_percent": {"450 nm": 56, "550 nm": 59, "633 nm": 56, "650 nm": 56}, "permittivity_at_633_nm": {"ε1": 4.4, "ε2": 27}, "interband_ε2": {"0.5 eV": 31, "0.75 eV": 28, "1 eV": 31, "1.25 eV": 22, "1.5 eV": 26, "2 eV": 27, "3 eV": 14, "5 eV": 7.6}, "colour_CIELAB": {"L*": 81, "a*": -2, "b*": 2, "C*": 3}, "sunlight_absorbed_by_an_opaque_piece_percent": 42, "daylight_through_a_10_nm_film_percent": 18, "width_of_hyperbolic_range_eV": 0.0, "absorption_of_a_small_sphere_in_water_um2_per_um3": {"400 to 700 nm": 14, "700 to 1350 nm": 5.1}, "mean_interband_ε2_from_800_to_2500_nm": 27}, "ground_state": {"method": "r²SCAN", "program": "dft", "energy_above_hull_meV_per_atom": 3, "magnetic_order": "none"}, "notes_on_the_results": {"notes": ["The free electrons' plasma energy is 3.80 eV (5.2 along a, 2.8 along b and 2.8 along c). The plasmon is given for light polarised along a, where the crystal conducts best. That polarisation's ε₁ first rises through zero at 1.21 eV, but with an ε₂ of 16 that is too damped to count as a plasmon. The lowest zero that is sharp, or has little loss, is the plasmon at 15.68 eV.", "Up to 8 eV, the mean ε₂ of the transitions between bands has a local peak of 6.2 at 7.1 eV. For light polarised along a, the ε₂ of the transitions between bands is already over 1 at 0.3 eV, the lowest energy that is looked at, so no onset is given. A clear window, in which it stays under 1 just above the plasmon, is looked for only where the plasmon lies under 5 eV.", "At 633 nm, by axis, ε is −0.33 + 23i along a, 6.2 + 28i along b and 7.3 + 30i along c.", "The absorption of a small sphere of it in water has no strong, clear peak between 0.5 and 5 eV, but rises to 67 μm² per μm³ by 5 eV. The sphere's plasmon needs ε₁ near −3.5 and a small ε₂.", "From 0.50 eV to 1.25 eV, ε₁ is negative for one polarisation and positive for another, and that is the widest of several such stretches. But to count as hyperbolic it has to be larger in size than ε₂ in both, and no such range is 0.05 eV wide. Within that stretch it comes nearest at 0.80 eV, where ε is −27 + 19i along a, 13 + 46i along b and 19 + 32i along c."]}, "run_times": {"this_property": ["r²SCAN single point with independent-particle optics (9 atoms, 420 k-points, 210-point k-mesh for the optics, 125 bands, k·p interpolation between the k-points): 1.8 min on 4 vCPUs (AMD EPYC)."]}}